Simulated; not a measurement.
{"formula": "Ga2Ti7O6", "space_group": "C2/m", "property": "surface energy and work function", "of": {"face": "(1 0 0)", "termination": "O, with Ti at 0.40 Å beneath it as cut"}, "method": {"name": "r²SCAN on a slab", "program": "dft", "known_error": "In our r²SCAN tests, work functions were 0.2 eV too low on average and up to 0.7 (37 faces of 16 crystals), and five elements' mean surface energies within 21% of measurement; compounds' are untested."}, "notes": ["The surface stress is rough: in our test on one face of a metal, it went from 0.8 to 1.9 N/m with the mesh and the thickness.", "The cut breaks 37.4 Ti–O (2.10 to 2.15 Å) and 28.1 Ti–Ti (3.04 to 3.30 Å) bonds per nm², for the two new faces together.", "The slab is bare and stoichiometric. A learned potential (PET-OMat) chose its cut and starting positions, from which r²SCAN relaxed it. A reconstruction may have been missed, and no other thickness was tried."], "caution": "Some of these results are doubtful; see the notes after them.", "structure": {"cell": {"a": 17.242, "b": 2.964, "c": 7.214, "beta": 105.86}, "sites": [["Ga", "4i", 0.0619, 0, 0.6874], ["Ti", "2a", 0, 0, 0], ["Ti", "4i", 0.2101, 0, 0.6542], ["Ti", "4i", 0.3385, 0, 0.0394], ["Ti", "4i", 0.4259, 0, 0.6195], ["O", "4i", 0.2343, 0, 0.1475], ["O", "4i", 0.3108, 0, 0.5414], ["O", "4i", 0.4193, 0, 0.883]], "relaxed_in": "r²SCAN", "starting_structure": "a calculated one from the Open Quantum Materials Database", "slab": {"atoms": 30, "thickness_A": 16.6, "surface_cell": {"a": 2.96, "b": 7.21, "gamma": 90.0}}}, "values": {"surface_energy_J_per_m2": 1.78, "work_function_eV": 3.48, "tensile_surface_stress_averaged_over_directions_N_per_m": -1.8, "outer_atoms_move_out_from_slab_middle_A": {"O": -0.11}}, "ground_state": {"method": "r²SCAN", "program": "dft", "energy_above_hull_meV_per_atom": 0, "magnetic_order": "none"}, "notes_on_the_results": {"notes": ["Relaxing forms new Ti–O bonds of 1.96 Å in place of severed ones.", "It moves O atoms by up to 1.6 Å, so the values are of a face that has rearranged, and may no longer end as it was cut."]}, "run_times": {"this_property": ["The learned potential PET-OMat, first guess at the structure, which DFT may not use (15 atoms): 12 s on 4 vCPUs (AMD EPYC).", "The learned potential PET-OMat, screening and relaxations of candidate slabs, 5 runs: from 10 s (at most 112 atoms) to 2.7 min (at most 112 atoms, 14 faces) on 16 vCPUs, summing to 6.3 min.", "r²SCAN relaxation in a fixed cell, 3 runs (cell with vacuum): from 4.0 min (30 atoms, 52 k-points, 5 steps) to 46 min (120 atoms, 15 k-points, 10 steps) on 16 vCPUs, summing to 55 min.", "r²SCAN single point, 5 runs: from 23 s (30 atoms, 152 k-points, cell with vacuum) to 2.7 min (15 atoms, 1,408 k-points) on 16 vCPUs, summing to 6.7 min.", "r²SCAN single point (120 atoms, 32 k-points, cell with vacuum): 3.4 min on 32 vCPUs (AMD EPYC).", "Together these used 20 vCPU-hours.", "These runs were for 3 cuts of its faces together."]}}